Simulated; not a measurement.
{"formula": "BaPtPuS3", "space_group": "Cmcm", "property": "refractive index and optical absorption", "method": {"name": "r²SCAN by independent particles, moved to HSE06's gap, without excitons, local fields, phonons or spin–orbit coupling", "program": "dft", "known_error": "We have no test on magnets, and in our tests on 54 other crystals with direct gaps over 1.2 eV, it missed the refractive index measured below the gap by 3% on average."}, "notes": ["Spin–orbit coupling, which is left out, splits a partly filled f shell, and may change the gap and this spectrum markedly.", "The onsets share the error of HSE06's gap. We have no test on such magnets, and in our tests on four magnetic dioxides of actinides HSE06 missed the measured gap by 0.3 eV on average.", "Coordinates of k are in the reciprocal axes of the conventional cell.", "The remaining notes are on the crystal's structure and ground state.", "A partly filled 5f shell has several states in r²SCAN, and a calculation can end in one that is up to 0.1 eV per atom above the lowest, with another gap and another ranking of the magnetic orders.", "r²SCAN puts the filled 5f levels of plutonium too high and the empty ones too low, so the real gap may be much wider than r²SCAN's.", "r²SCAN can choose the wrong magnetic order, or give one to a crystal that really has none."], "caution": "Some of these results are doubtful; see the notes after them.", "values": {"refractive_index_at_long_wavelengths": 3.39, "electronic_permittivity": 11.5, "refractive_index_at_589_nm": 3.02, "refractive_index_at_589_nm_by_polarisation": {"along a": 2.87, "along b": 2.9, "along c": 3.38}, "birefringence_at_long_wavelengths": 0.643, "birefringence_at_589_nm": 0.508, "abbe_number": null, "onset_of_direct_absorption_at_1_per_μm_eV": 0.73, "onset_above_band_gap_eV": 0.23, "onset_of_direct_absorption_at_10_per_μm_eV": 1.19, "direct_absorption_at_589_nm_per_μm": 20, "efficiency_of_an_ideal_solar_cell_0.5_μm_thick_by_direct_absorption_percent": 12.9}, "structure": {"cell": {"a": 4.029, "b": 13.842, "c": 10.066}, "sites": [["Ba", "4c", 0, 0.2537, 0.25], ["Pt", "4c", 0, 0.5291, 0.25], ["Pu", "4a", 0, 0, 0], ["S", "4c", 0, 0.9259, 0.25], ["S", "8f", 0, 0.3656, 0.558]], "relaxed_in": "r²SCAN", "starting_structure": "a calculated one from the Alexandria database"}, "ground_state": {"method": "r²SCAN", "program": "dft", "energy_above_hull_meV_per_atom": 72, "magnetic_order": "antiferromagnetic"}, "notes_on_the_results": {"notes": ["Every transition is moved up by 0.38 eV, which makes the least direct gap 0.72 eV, as in HSE06. The band gap in HSE06 is 0.50 eV, and without phonons nothing is absorbed between the two.", "The transition across r²SCAN's least direct gap, at a point near k = (0, 0.91, 0.32), is weak: its Kane energy 2|p|²/m is 0.01 eV, as a mean over polarisations (0.04 along a, 0.00 along b and 0.00 along c). No transition at that point up to 3.0 eV higher has a mean Kane energy of 1 eV.", "Some polarisation reaches 1 per μm at 0.72 eV, and at 0.86 eV all of them do, a spread of 0.14 eV. By axis, it is first reached at 0.72 eV along a, 0.76 eV along b and 0.86 eV along c.", "Up to 8 eV, the mean ε₂, smoothed by 0.1 eV, has peaks of 7.8 at 1.4 eV, 5.5 at 2.1 eV, 7.3 at 3.0 eV and 8.2 at 4.5 eV.", "Light of 589 nm lies above the direct gap, so the index there is the real part of a complex one, which we haven't tested and which can change fast with the wavelength. The mean index doesn't rise from 656 nm to 486, where it is 3.20 and 2.83, so it has no Abbe number.", "Sunlight (AM1.5G) offers 66.7 mA/cm² above the band gap of 0.50 eV, of which a film 500 nm thick on a mirror, with no reflection at its front, absorbs 58.9 by direct transitions. With only the radiative loss of a perfect absorber with that gap, a film's efficiency would be 12.9%. That is as uncertain as the absorption near the edge.", "The shift exceeds the gap that it corrects, so the strength of the absorption near the edge is uncertain. Where that absorption is strong, the index is uncertain too, even at long wavelengths. In a magnet one shift for all transitions is crude, and those within an ion's own shell, which colour many such crystals, are missing. With Pu, spin–orbit coupling could lower the edge by anything from almost nothing to about 1.2 eV, and no value from this spectrum is corrected for that. If p, d or f levels of Pt and Pu form a band edge, spin–orbit coupling mixes them, which can brighten a weak or forbidden transition, though not one that parity forbids, and can shrink the spread between polarisations. r²SCAN misplaces the f levels of Pu, so the transitions from or to them are unreliable.", "The remaining notes are on the crystal's structure and ground state.", "The ground state's moments on plutonium are the spins alone, without the orbital moments that spin–orbit coupling brings. The real moments on plutonium, and their order, may be quite different, or they may vanish.", "Against the structure on which the magnetic orders were first compared, the lowest one's relaxation strains the crystal by up to 1.8% and shifts atoms by up to 0.06 Å."]}, "run_times": {"this_property": ["HSE06 single point with band energies, 6 runs (12 atoms, 24 k-points, spin-polarised): from 7.8 min (bands at 8 k-points) to 16 min (bands at 15 k-points) on 16 vCPUs, summing to 72 min.", "PBEsol+U single point, 3 runs (12 atoms, 12 k-points, spin-polarised): 7 to 33 s each on 4 vCPUs (AMD EPYC), summing to 53 s.", "PBEsol+U search for the lowest filling of the orbitals (12 atoms, 12 k-points, spin-polarised, light settings): 61 s on 4 vCPUs (AMD EPYC).", "r²SCAN single point with independent-particle optics, 2 runs (12 atoms, 144 k-points, spin-polarised): 77 s (1 k-point for the optics, 60 empty bands) and 12 min (97 empty bands, k·p interpolation between the k-points) on 16 vCPUs (Intel Xeon).", "Together these used 23 vCPU-hours."]}}